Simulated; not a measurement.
{"material": "amorphous Ta₀.₈La₀.₂O₂.₃ on GaN", "family": "amorphous insulators on GaN and silicon carbide", "design": {"channel": "GaN", "host": "Ta", "guest": "La", "share": 0.2, "nitrogen": 0}, "what": "one periodic stack of amorphous Ta₀.₈La₀.₂O₂.₃ and GaN(0001), with two interfaces", "formula": "Ga120La6Ta24H18N120O78", "method": "Quenched from the melt with the learned potential PET-MAD, and partly relaxed in r²SCAN with the channel's inner planes held. The barriers use this stack's line-up, HSE06 edges for the channel, and dielectric-dependent PBE0 edges for the vibrating glass. The channel is two mirrored halves, whose backs are capped with hydrogen and face each other across a gap.", "check_against_measurements": {"summary": "Barriers for holes were compared with 18 photoemission values from three groups, mostly of simple oxides on GaN. A change of insulator within one group's values was 0.63 eV off, against 1.03 eV for predicting no change, but among the metal oxides alone it was hardly better than predicting no change. Barriers for electrons failed the same check (1.6 eV off, no better than no change), and oxynitrides, the interface's own dipole and the other properties are unchecked.", "properties": {"barrier for holes": {"bar": "missed, with an error in a change of 0.63 eV, where 0.5 was allowed and predicting no change gives 1.03", "least_change_taken_as_resolved": "0.65 eV"}}, "failed": {"barrier for electrons": "an error in a change of 1.63 eV, against a bar of 0.50 and 1.60 for predicting no change"}}, "known_limit": "Against 12 measured cases on GaN and SiC, ten of this method's conduction edges were within about 0.8 eV, as often high as low. MgO's was about 3 eV too low, and that of an oxide of Al and Ti 1.5 eV too high. So a change in the barrier for electrons between insulators was no better than predicting none.", "caveats": ["By our own rule, a cell is partly crystallised if its cations' strongest Bragg peak is over half a perfect crystal's. Glassy ones have 0.15 to 0.4 of it, and some lie between.", "The hybrid's gaps of these glasses can miss those of real films by about 2 eV either way. Silica's is 9.9 eV against a measured 8.9 (Afanas'ev and Stesmans, 2000), and MgO's barriers on GaN are 2.3 eV for holes and 0.1 for electrons, against a measured 1.2 and 2.8 (Supardan and colleagues, 2019)."], "against_photoemission": "This very pair wasn't compared. In the check's Ta₂O₅ on GaN, the insulator's conduction edge over the channel's valence edge is 0.78 eV above one group's measured value, and the barrier for holes is 0.44 eV above one group's measured value. This design may miss by another amount.", "quench_ps": 13.8, "partly_crystallised": false, "strongest_bragg_peak_of_the_cations": 0.294, "barriers_ev": {"electrons": 1.597, "holes": 0.939}, "r2scan_gap_at_one_k_point_ev": 2.362, "largest_force_left_ev_angstrom": 0.115, "structure_from_learned_potential": {"lattice_angstrom": [[9.567, 5.524, 0.0], [-9.567, 5.524, 0.0], [0.0, 0.0, 45.893]], "sites_fractional": [["Ga", 0.998, 0.504, 0.6098], ["Ga", 0.1669, 0.8377, 0.6155], ["Ga", 0.9979, 0.0049, 0.6105], ["Ga", 0.1635, 0.3369, 0.6093], ["Ga", 0.3315, 0.6664, 0.6136], ["Ga", 0.3328, 0.1705, 0.6097], ["Ga", 0.4942, 0.5001, 0.612], ["Ga", 0.6661, 0.8379, 0.6098], ["Ga", 0.5, 0.0046, 0.6124], ["Ga", 0.6666, 0.3367, 0.6109], ["Ga", 0.8243, 0.6653, 0.6117], ["Ga", 0.832, 0.1711, 0.6092], ["N", 0.1678, 0.6735, 0.5993], ["N", 0.3306, 0.0006, 0.5987], ["N", 0.1646, 0.1694, 0.5964], ["N", 0.3299, 0.5027, 0.5969], ["N", 0.496, 0.8353, 0.5987], ["N", 0.5002, 0.337, 0.5975], ["N", 0.66, 0.6676, 0.5972], ["N", 0.8332, 0.0047, 0.596], ["N", 0.6647, 0.1689, 0.5967], ["N", 0.8315, 0.504, 0.5971], ["N", 0.9976, 0.834, 0.6001], ["N", 0.9977, 0.3369, 0.5961], ["Ga", 0.1679, 0.6686, 0.5557], ["Ga", 0.3327, 0.9993, 0.5555], ["Ga", 0.1662, 0.167, 0.5542], ["Ga", 0.3332, 0.501, 0.5548], ["Ga", 0.499, 0.8335, 0.5554], ["Ga", 0.5002, 0.3342, 0.5549], ["Ga", 0.6653, 0.6663, 0.5548], ["Ga", 0.8336, 0.0007, 0.554], ["Ga", 0.6661, 0.1668, 0.5545], ["Ga", 0.8328, 0.5003, 0.5547], ["Ga", 0.0001, 0.8329, 0.5559], ["Ga", 0.9998, 0.3337, 0.554], ["N", 0.0, 0.5, 0.5408], ["N", 0.1667, 0.8333, 0.5408], ["N", 0.0, 0.0, 0.5408], ["N", 0.1667, 0.3333, 0.5408], ["N", 0.3333, 0.6667, 0.5408], ["N", 0.3333, 0.1667, 0.5408], ["N", 0.5, 0.5, 0.5408], ["N", 0.6667, 0.8333, 0.5408], ["N", 0.5, 0.0, 0.5408], ["N", 0.6667, 0.3333, 0.5408], ["N", 0.8333, 0.6667, 0.5408], ["N", 0.8333, 0.1667, 0.5408], ["Ga", 0.0, 0.5, 0.4982], ["Ga", 0.1667, 0.8333, 0.4982], ["Ga", 0.0, 0.0, 0.4982], ["Ga", 0.1667, 0.3333, 0.4982], ["Ga", 0.3333, 0.6667, 0.4982], ["Ga", 0.3333, 0.1667, 0.4982], ["Ga", 0.5, 0.5, 0.4982], ["Ga", 0.6667, 0.8333, 0.4982], ["Ga", 0.5, 0.0, 0.4982], ["Ga", 0.6667, 0.3333, 0.4982], ["Ga", 0.8333, 0.6667, 0.4982], ["Ga", 0.8333, 0.1667, 0.4982], ["N", 0.1667, 0.6667, 0.4842], ["N", 0.3333, 1.0, 0.4842], ["N", 0.1667, 0.1667, 0.4842], ["N", 0.3333, 0.5, 0.4842], ["N", 0.5, 0.8333, 0.4842], ["N", 0.5, 0.3333, 0.4842], ["N", 0.6667, 0.6667, 0.4842], ["N", 0.8333, 1.0, 0.4842], ["N", 0.6667, 0.1667, 0.4842], ["N", 0.8333, 0.5, 0.4842], ["N", 0.0, 0.8333, 0.4842], ["N", 1.0, 0.3333, 0.4842], ["Ga", 0.1667, 0.6667, 0.4416], ["Ga", 0.3333, 1.0, 0.4416], ["Ga", 0.1667, 0.1667, 0.4416], ["Ga", 0.3333, 0.5, 0.4416], ["Ga", 0.5, 0.8333, 0.4416], ["Ga", 0.5, 0.3333, 0.4416], ["Ga", 0.6667, 0.6667, 0.4416], ["Ga", 0.8333, 1.0, 0.4416], ["Ga", 0.6667, 0.1667, 0.4416], ["Ga", 0.8333, 0.5, 0.4416], ["Ga", 0.0, 0.8333, 0.4416], ["Ga", 1.0, 0.3333, 0.4416], ["N", 0.0, 0.5, 0.4276], ["N", 0.1667, 0.8333, 0.4276], ["N", 0.0, 0.0, 0.4276], ["N", 0.1667, 0.3333, 0.4276], ["N", 0.3333, 0.6667, 0.4276], ["N", 0.3333, 0.1667, 0.4276], ["N", 0.5, 0.5, 0.4276], ["N", 0.6667, 0.8333, 0.4276], ["N", 0.5, 0.0, 0.4276], ["N", 0.6667, 0.3333, 0.4276], ["N", 0.8333, 0.6667, 0.4276], ["N", 0.8333, 0.1667, 0.4276], ["Ga", 0.0, 0.5, 0.385], ["Ga", 0.1667, 0.8333, 0.385], ["Ga", 0.0, 0.0, 0.385], ["Ga", 0.1667, 0.3333, 0.385], ["Ga", 0.3333, 0.6667, 0.385], ["Ga", 0.3333, 0.1667, 0.385], ["Ga", 0.5, 0.5, 0.385], ["Ga", 0.6667, 0.8333, 0.385], ["Ga", 0.5, 0.0, 0.385], ["Ga", 0.6667, 0.3333, 0.385], ["Ga", 0.8333, 0.6667, 0.385], ["Ga", 0.8333, 0.1667, 0.385], ["N", 0.1667, 0.6667, 0.3711], ["N", 0.3333, 1.0, 0.3711], ["N", 0.1667, 0.1667, 0.3711], ["N", 0.3333, 0.5, 0.3711], ["N", 0.5, 0.8333, 0.3711], ["N", 0.5, 0.3333, 0.3711], ["N", 0.6667, 0.6667, 0.3711], ["N", 0.8333, 1.0, 0.3711], ["N", 0.6667, 0.1667, 0.3711], ["N", 0.8333, 0.5, 0.3711], ["N", 0.0, 0.8333, 0.3711], ["N", 1.0, 0.3333, 0.3711], ["H", 0.3333, 1.0, 0.3488], ["H", 0.1667, 0.1667, 0.3488], ["H", 0.3333, 0.5, 0.3488], ["H", 0.5, 0.8333, 0.3488], ["H", 0.6667, 0.6667, 0.3488], ["H", 0.6667, 0.1667, 0.3488], ["H", 0.8333, 0.5, 0.3488], ["H", 0.0, 0.8333, 0.3488], ["H", 1.0, 0.3333, 0.3488], ["Ga", 0.9975, 0.4947, 0.0006], ["Ga", 0.1655, 0.8306, 0.9993], ["Ga", 0.0003, 0.9947, 0.0017], ["Ga", 0.1605, 0.3302, 0.0011], ["Ga", 0.3305, 0.6611, 0.0019], ["Ga", 0.3351, 0.1683, 0.0009], ["Ga", 0.5021, 0.4987, 0.9987], ["Ga", 0.6619, 0.8249, 0.0016], ["Ga", 0.4951, 0.9918, 0.9995], ["Ga", 0.6619, 0.3292, 0.9991], ["Ga", 0.831, 0.6653, 0.0004], ["Ga", 0.8226, 0.1517, 0.9984], ["N", 0.1635, 0.6629, 0.0144], ["N", 0.3319, 0.9992, 0.0133], ["N", 0.1664, 0.1667, 0.0144], ["N", 0.3317, 0.4939, 0.0131], ["N", 0.4963, 0.828, 0.0152], ["N", 0.4997, 0.3335, 0.0145], ["N", 0.6639, 0.6605, 0.0152], ["N", 0.8319, 0.9921, 0.0142], ["N", 0.6615, 0.1618, 0.0129], ["N", 0.8304, 0.4964, 0.0128], ["N", 0.0003, 0.8285, 0.0142], ["N", 0.9904, 0.322, 0.0135], ["Ga", 0.1661, 0.6666, 0.0567], ["Ga", 0.3334, 0.9999, 0.0562], ["Ga", 0.1671, 0.1669, 0.0568], ["Ga", 0.334, 0.4991, 0.0564], ["Ga", 0.4998, 0.833, 0.0571], ["Ga", 0.5004, 0.334, 0.0566], ["Ga", 0.6662, 0.6655, 0.057], ["Ga", 0.8332, 0.9993, 0.0566], ["Ga", 0.666, 0.1661, 0.0559], ["Ga", 0.8326, 0.4993, 0.056], ["Ga", 0.0003, 0.8324, 0.0566], ["Ga", 0.9982, 0.3312, 0.0564], ["N", 0.0, 0.5, 0.0705], ["N", 0.1667, 0.8333, 0.0705], ["N", 0.0, 0.0, 0.0705], ["N", 0.1667, 0.3333, 0.0705], ["N", 0.3333, 0.6667, 0.0705], ["N", 0.3333, 0.1667, 0.0705], ["N", 0.5, 0.5, 0.0705], ["N", 0.6667, 0.8333, 0.0705], ["N", 0.5, 0.0, 0.0705], ["N", 0.6667, 0.3333, 0.0705], ["N", 0.8333, 0.6667, 0.0705], ["N", 0.8333, 0.1667, 0.0705], ["Ga", 0.0, 0.5, 0.1132], ["Ga", 0.1667, 0.8333, 0.1132], ["Ga", 0.0, 0.0, 0.1132], ["Ga", 0.1667, 0.3333, 0.1132], ["Ga", 0.3333, 0.6667, 0.1132], ["Ga", 0.3333, 0.1667, 0.1132], ["Ga", 0.5, 0.5, 0.1132], ["Ga", 0.6667, 0.8333, 0.1132], ["Ga", 0.5, 0.0, 0.1132], ["Ga", 0.6667, 0.3333, 0.1132], ["Ga", 0.8333, 0.6667, 0.1132], ["Ga", 0.8333, 0.1667, 0.1132], ["N", 0.1667, 0.6667, 0.1271], ["N", 0.3333, 1.0, 0.1271], ["N", 0.1667, 0.1667, 0.1271], ["N", 0.3333, 0.5, 0.1271], ["N", 0.5, 0.8333, 0.1271], ["N", 0.5, 0.3333, 0.1271], ["N", 0.6667, 0.6667, 0.1271], ["N", 0.8333, 1.0, 0.1271], ["N", 0.6667, 0.1667, 0.1271], ["N", 0.8333, 0.5, 0.1271], ["N", 0.0, 0.8333, 0.1271], ["N", 1.0, 0.3333, 0.1271], ["Ga", 0.1667, 0.6667, 0.1698], ["Ga", 0.3333, 1.0, 0.1698], ["Ga", 0.1667, 0.1667, 0.1698], ["Ga", 0.3333, 0.5, 0.1698], ["Ga", 0.5, 0.8333, 0.1698], ["Ga", 0.5, 0.3333, 0.1698], ["Ga", 0.6667, 0.6667, 0.1698], ["Ga", 0.8333, 1.0, 0.1698], ["Ga", 0.6667, 0.1667, 0.1698], ["Ga", 0.8333, 0.5, 0.1698], ["Ga", 0.0, 0.8333, 0.1698], ["Ga", 1.0, 0.3333, 0.1698], ["N", 0.0, 0.5, 0.1837], ["N", 0.1667, 0.8333, 0.1837], ["N", 0.0, 0.0, 0.1837], ["N", 0.1667, 0.3333, 0.1837], ["N", 0.3333, 0.6667, 0.1837], ["N", 0.3333, 0.1667, 0.1837], ["N", 0.5, 0.5, 0.1837], ["N", 0.6667, 0.8333, 0.1837], ["N", 0.5, 0.0, 0.1837], ["N", 0.6667, 0.3333, 0.1837], ["N", 0.8333, 0.6667, 0.1837], ["N", 0.8333, 0.1667, 0.1837], ["Ga", 0.0, 0.5, 0.2264], ["Ga", 0.1667, 0.8333, 0.2264], ["Ga", 0.0, 0.0, 0.2264], ["Ga", 0.1667, 0.3333, 0.2264], ["Ga", 0.3333, 0.6667, 0.2264], ["Ga", 0.3333, 0.1667, 0.2264], ["Ga", 0.5, 0.5, 0.2264], ["Ga", 0.6667, 0.8333, 0.2264], ["Ga", 0.5, 0.0, 0.2264], ["Ga", 0.6667, 0.3333, 0.2264], ["Ga", 0.8333, 0.6667, 0.2264], ["Ga", 0.8333, 0.1667, 0.2264], ["N", 0.1667, 0.6667, 0.2403], ["N", 0.3333, 1.0, 0.2403], ["N", 0.1667, 0.1667, 0.2403], ["N", 0.3333, 0.5, 0.2403], ["N", 0.5, 0.8333, 0.2403], ["N", 0.5, 0.3333, 0.2403], ["N", 0.6667, 0.6667, 0.2403], ["N", 0.8333, 1.0, 0.2403], ["N", 0.6667, 0.1667, 0.2403], ["N", 0.8333, 0.5, 0.2403], ["N", 0.0, 0.8333, 0.2403], ["N", 1.0, 0.3333, 0.2403], ["H", 0.3333, 1.0, 0.2625], ["H", 0.1667, 0.1667, 0.2625], ["H", 0.3333, 0.5, 0.2625], ["H", 0.5, 0.8333, 0.2625], ["H", 0.6667, 0.6667, 0.2625], ["H", 0.6667, 0.1667, 0.2625], ["H", 0.8333, 0.5, 0.2625], ["H", 0.0, 0.8333, 0.2625], ["H", 1.0, 0.3333, 0.2625], ["O", 0.8385, 0.7367, 0.9033], ["O", 0.8394, 0.4778, 0.8893], ["O", 0.0598, 0.1256, 0.9071], ["La", 0.6382, 0.1684, 0.8086], ["Ta", 0.7532, 0.6755, 0.6881], ["Ta", 0.1461, 0.8648, 0.6962], ["O", 0.3174, 0.1573, 0.7601], ["O", 0.337, 0.6466, 0.6539], ["Ta", 0.2961, 0.7704, 0.9383], ["Ta", 0.7763, 0.9508, 0.7894], ["Ta", 0.9906, 0.3566, 0.6754], ["O", 0.7722, 0.4175, 0.8045], ["O", 0.6274, 0.3224, 0.9595], ["O", 0.2401, 0.8557, 0.873], ["O", 0.5205, 0.0355, 0.6521], ["O", 0.0435, 0.213, 0.85], ["O", 0.575, 0.2681, 0.9029], ["O", 0.9963, 0.4854, 0.6495], ["O", 0.9851, 0.0224, 0.7918], ["Ta", 0.9951, 0.848, 0.7858], ["Ta", 0.2026, 0.2558, 0.8754], ["O", 0.3254, 0.2644, 0.9112], ["O", 0.7683, 0.6316, 0.6501], ["La", 0.0822, 0.1375, 0.7456], ["La", 0.395, 0.3286, 0.806], ["Ta", 0.7485, 0.5691, 0.8097], ["O", 0.7066, 0.8786, 0.6486], ["O", 0.6264, 0.7875, 0.9626], ["O", 0.3042, 0.1737, 0.6492], ["O", 0.765, 0.0793, 0.9613], ["O", 0.1579, 0.622, 0.9128], ["O", 0.1762, 0.3092, 0.7895], ["Ta", 0.2713, 0.978, 0.8428], ["Ta", 0.6312, 0.9483, 0.9346], ["Ta", 0.5106, 0.3434, 0.9326], ["O", 0.2905, 0.3421, 0.6984], ["O", 0.8941, 0.6814, 0.8425], ["O", 0.143, 0.3291, 0.6503], ["Ta", 0.6437, 0.1829, 0.6761], ["La", 0.5764, 0.8459, 0.7249], ["O", 0.8205, 0.6954, 0.9613], ["O", 0.6963, 0.8452, 0.9135], ["O", 0.528, 0.5069, 0.9578], ["O", 0.4756, 0.9829, 0.7679], ["O", 0.5894, 0.506, 0.787], ["O", 0.4306, 0.146, 0.8287], ["O", 0.8064, 0.0141, 0.7519], ["O", 0.6108, 0.5194, 0.9088], ["O", 0.3424, 0.2054, 0.9606], ["Ta", 0.1852, 0.5943, 0.7355], ["O", 0.0451, 0.0147, 0.9626], ["O", 0.7446, 0.2338, 0.8543], ["O", 0.5386, 0.1898, 0.7071], ["O", 0.1986, 0.4119, 0.8983], ["O", 0.1792, 0.8505, 0.6572], ["O", 0.0347, 0.444, 0.7527], ["Ta", 0.1811, 0.1912, 0.6729], ["O", 0.7195, 0.535, 0.7131], ["O", 0.605, 0.2531, 0.7618], ["O", 0.6357, 0.5063, 0.846], ["O", 0.9219, 0.3158, 0.9112], ["O", 0.3298, 0.3808, 0.8497], ["O", 0.3061, 0.6384, 0.9613], ["O", 0.9082, 0.6522, 0.7786], ["Ta", 0.0862, 0.4357, 0.9288], ["O", 0.4018, 0.6542, 0.8221], ["O", 0.9984, 0.0368, 0.6511], ["O", 0.6694, 0.324, 0.6507], ["Ta", 0.1601, 0.1687, 0.9405], ["O", 0.0558, 0.9092, 0.7491], ["O", 0.148, 0.4738, 0.698], ["O", 0.8366, 0.3274, 0.6983], ["O", 0.1067, 0.6907, 0.7185], ["O", 0.5643, 0.657, 0.6925], ["Ta", 0.744, 0.2696, 0.8919], ["O", 0.6705, 0.0865, 0.9069], ["O", 0.2078, 0.0922, 0.8607], ["O", 0.1537, 0.0477, 0.7002], ["O", 0.695, 0.0455, 0.6951], ["O", 0.7972, 0.785, 0.7993], ["O", 0.1921, 0.8334, 0.9594], ["O", 0.4488, 0.4778, 0.6509], ["Ta", 0.0419, 0.3017, 0.8156], ["O", 0.4429, 0.8272, 0.9114], ["O", 0.0104, 0.474, 0.9617], ["O", 0.1435, 0.8972, 0.8116], ["La", 0.2584, 0.6548, 0.8601], ["O", 0.2899, 0.6994, 0.769], ["O", 0.1416, 0.3185, 0.9577], ["Ta", 0.6948, 0.6903, 0.9342], ["Ta", 0.4381, 0.1025, 0.7441], ["O", 0.3655, 0.6342, 0.7193], ["O", 0.9508, 0.772, 0.6941], ["Ta", 0.4399, 0.7962, 0.7972], ["O", 0.4729, 0.9353, 0.9603], ["O", 0.9968, 0.1786, 0.6952], ["O", 0.8366, 0.1829, 0.6508], ["O", 0.3218, 0.9461, 0.7177], ["O", 0.7965, 0.8721, 0.7028], ["O", 0.6344, 0.9498, 0.8142], ["O", 0.0888, 0.4753, 0.8296], ["La", 0.811, 0.4412, 0.745], ["Ta", 0.8296, 0.0111, 0.6748], ["O", 0.3636, 0.8701, 0.8249], ["Ta", 0.3707, 0.5366, 0.6802], ["Ta", 0.7827, 0.5966, 0.8752], ["O", 0.8645, 0.177, 0.7997], ["O", 0.5893, 0.795, 0.7727]]}, "structure_after_r2scan": {"lattice_angstrom": [[9.567, 5.524, 0.0], [-9.567, 5.524, 0.0], [0.0, 0.0, 45.893]], "sites_fractional": [["Ga", 0.0026, 0.504, 0.6101], ["Ga", 0.1725, 0.8385, 0.6158], ["Ga", 0.0029, 0.0058, 0.6108], ["Ga", 0.1677, 0.3369, 0.6095], ["Ga", 0.337, 0.667, 0.6139], ["Ga", 0.3369, 0.1708, 0.6094], ["Ga", 0.4992, 0.5005, 0.6117], ["Ga", 0.6714, 0.8388, 0.6102], ["Ga", 0.5054, 0.006, 0.6127], ["Ga", 0.6713, 0.3372, 0.6111], ["Ga", 0.8303, 0.6664, 0.6117], ["Ga", 0.8366, 0.1719, 0.6097], ["N", 0.1726, 0.6738, 0.5994], ["N", 0.3355, 0.0011, 0.5986], ["N", 0.1687, 0.1701, 0.5962], ["N", 0.3341, 0.5031, 0.5969], ["N", 0.5012, 0.8362, 0.5989], ["N", 0.5048, 0.3373, 0.5973], ["N", 0.6654, 0.6687, 0.5974], ["N", 0.838, 0.0059, 0.5962], ["N", 0.6697, 0.1699, 0.5966], ["N", 0.8364, 0.5045, 0.5971], ["N", 0.0032, 0.8354, 0.6001], ["N", 0.002, 0.3372, 0.5961], ["Ga", 0.1685, 0.6686, 0.556], ["Ga", 0.3334, 0.9992, 0.5556], ["Ga", 0.1666, 0.1672, 0.5543], ["Ga", 0.3337, 0.501, 0.5548], ["Ga", 0.4996, 0.8336, 0.5557], ["Ga", 0.501, 0.3343, 0.5548], ["Ga", 0.6662, 0.6666, 0.555], ["Ga", 0.8341, 0.001, 0.5543], ["Ga", 0.6667, 0.1668, 0.5547], ["Ga", 0.8335, 0.5004, 0.5548], ["Ga", 0.0011, 0.8334, 0.556], ["Ga", 0.0001, 0.3336, 0.5542], ["N", 0.0, 0.5, 0.5408], ["N", 0.1667, 0.8333, 0.5408], ["N", 0.0, 0.0, 0.5408], ["N", 0.1667, 0.3333, 0.5408], ["N", 0.3333, 0.6667, 0.5408], ["N", 0.3333, 0.1667, 0.5408], ["N", 0.5, 0.5, 0.5408], ["N", 0.6667, 0.8333, 0.5408], ["N", 0.5, 0.0, 0.5408], ["N", 0.6667, 0.3333, 0.5408], ["N", 0.8333, 0.6667, 0.5408], ["N", 0.8333, 0.1667, 0.5408], ["Ga", 0.0, 0.5, 0.4982], ["Ga", 0.1667, 0.8333, 0.4982], ["Ga", 0.0, 0.0, 0.4982], ["Ga", 0.1667, 0.3333, 0.4982], ["Ga", 0.3333, 0.6667, 0.4982], ["Ga", 0.3333, 0.1667, 0.4982], ["Ga", 0.5, 0.5, 0.4982], ["Ga", 0.6667, 0.8333, 0.4982], ["Ga", 0.5, 0.0, 0.4982], ["Ga", 0.6667, 0.3333, 0.4982], ["Ga", 0.8333, 0.6667, 0.4982], ["Ga", 0.8333, 0.1667, 0.4982], ["N", 0.1667, 0.6667, 0.4842], ["N", 0.3333, 1.0, 0.4842], ["N", 0.1667, 0.1667, 0.4842], ["N", 0.3333, 0.5, 0.4842], ["N", 0.5, 0.8333, 0.4842], ["N", 0.5, 0.3333, 0.4842], ["N", 0.6667, 0.6667, 0.4842], ["N", 0.8333, 1.0, 0.4842], ["N", 0.6667, 0.1667, 0.4842], ["N", 0.8333, 0.5, 0.4842], ["N", 0.0, 0.8333, 0.4842], ["N", 1.0, 0.3333, 0.4842], ["Ga", 0.1667, 0.6667, 0.4416], ["Ga", 0.3333, 1.0, 0.4416], ["Ga", 0.1667, 0.1667, 0.4416], ["Ga", 0.3333, 0.5, 0.4416], ["Ga", 0.5, 0.8333, 0.4416], ["Ga", 0.5, 0.3333, 0.4416], ["Ga", 0.6667, 0.6667, 0.4416], ["Ga", 0.8333, 1.0, 0.4416], ["Ga", 0.6667, 0.1667, 0.4416], ["Ga", 0.8333, 0.5, 0.4416], ["Ga", 0.0, 0.8333, 0.4416], ["Ga", 1.0, 0.3333, 0.4416], ["N", 0.0, 0.5, 0.4276], ["N", 0.1667, 0.8333, 0.4276], ["N", 0.0, 0.0, 0.4276], ["N", 0.1667, 0.3333, 0.4276], ["N", 0.3333, 0.6667, 0.4276], ["N", 0.3333, 0.1667, 0.4276], ["N", 0.5, 0.5, 0.4276], ["N", 0.6667, 0.8333, 0.4276], ["N", 0.5, 0.0, 0.4276], ["N", 0.6667, 0.3333, 0.4276], ["N", 0.8333, 0.6667, 0.4276], ["N", 0.8333, 0.1667, 0.4276], ["Ga", 0.0, 0.5, 0.385], ["Ga", 0.1667, 0.8333, 0.385], ["Ga", 0.0, 0.0, 0.385], ["Ga", 0.1667, 0.3333, 0.385], ["Ga", 0.3333, 0.6667, 0.385], ["Ga", 0.3333, 0.1667, 0.385], ["Ga", 0.5, 0.5, 0.385], ["Ga", 0.6667, 0.8333, 0.385], ["Ga", 0.5, 0.0, 0.385], ["Ga", 0.6667, 0.3333, 0.385], ["Ga", 0.8333, 0.6667, 0.385], ["Ga", 0.8333, 0.1667, 0.385], ["N", 0.1667, 0.6667, 0.3711], ["N", 0.3333, 1.0, 0.3711], ["N", 0.1667, 0.1667, 0.3711], ["N", 0.3333, 0.5, 0.3711], ["N", 0.5, 0.8333, 0.3711], ["N", 0.5, 0.3333, 0.3711], ["N", 0.6667, 0.6667, 0.3711], ["N", 0.8333, 1.0, 0.3711], ["N", 0.6667, 0.1667, 0.3711], ["N", 0.8333, 0.5, 0.3711], ["N", 0.0, 0.8333, 0.3711], ["N", 1.0, 0.3333, 0.3711], ["H", 0.3333, 1.0, 0.3488], ["H", 0.1667, 0.1667, 0.3488], ["H", 0.3333, 0.5, 0.3488], ["H", 0.5, 0.8333, 0.3488], ["H", 0.6667, 0.6667, 0.3488], ["H", 0.6667, 0.1667, 0.3488], ["H", 0.8333, 0.5, 0.3488], ["H", 0.0, 0.8333, 0.3488], ["H", 1.0, 0.3333, 0.3488], ["Ga", 0.9975, 0.4957, 0.0004], ["Ga", 0.1668, 0.8325, 0.999], ["Ga", 0.0009, 0.9961, 0.0014], ["Ga", 0.1614, 0.3314, 0.0009], ["Ga", 0.3302, 0.6627, 0.0008], ["Ga", 0.3363, 0.1693, 0.0008], ["Ga", 0.5036, 0.5002, 0.9985], ["Ga", 0.6627, 0.826, 0.0016], ["Ga", 0.4963, 0.9932, 0.999], ["Ga", 0.663, 0.3304, 0.9991], ["Ga", 0.8323, 0.6667, 0.0007], ["Ga", 0.8236, 0.1528, 0.9982], ["N", 0.1641, 0.6643, 0.0142], ["N", 0.3335, 0.0004, 0.0132], ["N", 0.1676, 0.168, 0.0143], ["N", 0.3328, 0.4962, 0.0127], ["N", 0.4964, 0.8289, 0.0147], ["N", 0.5006, 0.3349, 0.0144], ["N", 0.6648, 0.6619, 0.0152], ["N", 0.8325, 0.993, 0.0142], ["N", 0.6623, 0.1625, 0.0128], ["N", 0.8311, 0.4975, 0.0129], ["N", 0.0019, 0.8305, 0.0141], ["N", 0.9915, 0.3233, 0.0134], ["Ga", 0.1663, 0.6668, 0.0565], ["Ga", 0.3337, 0.0001, 0.0561], ["Ga", 0.1672, 0.1672, 0.0567], ["Ga", 0.3341, 0.4996, 0.0561], ["Ga", 0.4995, 0.8331, 0.0568], ["Ga", 0.5005, 0.3342, 0.0565], ["Ga", 0.6662, 0.6657, 0.057], ["Ga", 0.8333, 0.9995, 0.0565], ["Ga", 0.666, 0.1661, 0.0558], ["Ga", 0.8327, 0.4995, 0.056], ["Ga", 0.0006, 0.8328, 0.0566], ["Ga", 0.9982, 0.3313, 0.0562], ["N", 0.0, 0.5, 0.0705], ["N", 0.1667, 0.8333, 0.0705], ["N", 0.0, 0.0, 0.0705], ["N", 0.1667, 0.3333, 0.0705], ["N", 0.3333, 0.6667, 0.0705], ["N", 0.3333, 0.1667, 0.0705], ["N", 0.5, 0.5, 0.0705], ["N", 0.6667, 0.8333, 0.0705], ["N", 0.5, 0.0, 0.0705], ["N", 0.6667, 0.3333, 0.0705], ["N", 0.8333, 0.6667, 0.0705], ["N", 0.8333, 0.1667, 0.0705], ["Ga", 0.0, 0.5, 0.1132], ["Ga", 0.1667, 0.8333, 0.1132], ["Ga", 0.0, 0.0, 0.1132], ["Ga", 0.1667, 0.3333, 0.1132], ["Ga", 0.3333, 0.6667, 0.1132], ["Ga", 0.3333, 0.1667, 0.1132], ["Ga", 0.5, 0.5, 0.1132], ["Ga", 0.6667, 0.8333, 0.1132], ["Ga", 0.5, 0.0, 0.1132], ["Ga", 0.6667, 0.3333, 0.1132], ["Ga", 0.8333, 0.6667, 0.1132], ["Ga", 0.8333, 0.1667, 0.1132], ["N", 0.1667, 0.6667, 0.1271], ["N", 0.3333, 1.0, 0.1271], ["N", 0.1667, 0.1667, 0.1271], ["N", 0.3333, 0.5, 0.1271], ["N", 0.5, 0.8333, 0.1271], ["N", 0.5, 0.3333, 0.1271], ["N", 0.6667, 0.6667, 0.1271], ["N", 0.8333, 1.0, 0.1271], ["N", 0.6667, 0.1667, 0.1271], ["N", 0.8333, 0.5, 0.1271], ["N", 0.0, 0.8333, 0.1271], ["N", 1.0, 0.3333, 0.1271], ["Ga", 0.1667, 0.6667, 0.1698], ["Ga", 0.3333, 1.0, 0.1698], ["Ga", 0.1667, 0.1667, 0.1698], ["Ga", 0.3333, 0.5, 0.1698], ["Ga", 0.5, 0.8333, 0.1698], ["Ga", 0.5, 0.3333, 0.1698], ["Ga", 0.6667, 0.6667, 0.1698], ["Ga", 0.8333, 1.0, 0.1698], ["Ga", 0.6667, 0.1667, 0.1698], ["Ga", 0.8333, 0.5, 0.1698], ["Ga", 0.0, 0.8333, 0.1698], ["Ga", 1.0, 0.3333, 0.1698], ["N", 0.0, 0.5, 0.1837], ["N", 0.1667, 0.8333, 0.1837], ["N", 0.0, 0.0, 0.1837], ["N", 0.1667, 0.3333, 0.1837], ["N", 0.3333, 0.6667, 0.1837], ["N", 0.3333, 0.1667, 0.1837], ["N", 0.5, 0.5, 0.1837], ["N", 0.6667, 0.8333, 0.1837], ["N", 0.5, 0.0, 0.1837], ["N", 0.6667, 0.3333, 0.1837], ["N", 0.8333, 0.6667, 0.1837], ["N", 0.8333, 0.1667, 0.1837], ["Ga", 0.0, 0.5, 0.2264], ["Ga", 0.1667, 0.8333, 0.2264], ["Ga", 0.0, 0.0, 0.2264], ["Ga", 0.1667, 0.3333, 0.2264], ["Ga", 0.3333, 0.6667, 0.2264], ["Ga", 0.3333, 0.1667, 0.2264], ["Ga", 0.5, 0.5, 0.2264], ["Ga", 0.6667, 0.8333, 0.2264], ["Ga", 0.5, 0.0, 0.2264], ["Ga", 0.6667, 0.3333, 0.2264], ["Ga", 0.8333, 0.6667, 0.2264], ["Ga", 0.8333, 0.1667, 0.2264], ["N", 0.1667, 0.6667, 0.2403], ["N", 0.3333, 1.0, 0.2403], ["N", 0.1667, 0.1667, 0.2403], ["N", 0.3333, 0.5, 0.2403], ["N", 0.5, 0.8333, 0.2403], ["N", 0.5, 0.3333, 0.2403], ["N", 0.6667, 0.6667, 0.2403], ["N", 0.8333, 1.0, 0.2403], ["N", 0.6667, 0.1667, 0.2403], ["N", 0.8333, 0.5, 0.2403], ["N", 0.0, 0.8333, 0.2403], ["N", 1.0, 0.3333, 0.2403], ["H", 0.3333, 1.0, 0.2625], ["H", 0.1667, 0.1667, 0.2625], ["H", 0.3333, 0.5, 0.2625], ["H", 0.5, 0.8333, 0.2625], ["H", 0.6667, 0.6667, 0.2625], ["H", 0.6667, 0.1667, 0.2625], ["H", 0.8333, 0.5, 0.2625], ["H", 0.0, 0.8333, 0.2625], ["H", 1.0, 0.3333, 0.2625], ["O", 0.8424, 0.7368, 0.9041], ["O", 0.8412, 0.4804, 0.8897], ["O", 0.0665, 0.1354, 0.907], ["La", 0.6609, 0.1837, 0.8079], ["Ta", 0.7716, 0.6798, 0.6886], ["Ta", 0.1649, 0.8701, 0.6967], ["O", 0.3471, 0.1752, 0.7606], ["O", 0.3507, 0.6485, 0.6539], ["Ta", 0.2982, 0.7797, 0.9372], ["Ta", 0.7999, 0.9668, 0.7904], ["Ta", 0.0052, 0.3598, 0.6761], ["O", 0.7876, 0.4317, 0.8028], ["O", 0.6313, 0.3247, 0.9596], ["O", 0.2739, 0.8809, 0.8767], ["O", 0.5336, 0.0388, 0.652], ["O", 0.0487, 0.2152, 0.8513], ["O", 0.5785, 0.2695, 0.903], ["O", 0.0072, 0.4845, 0.6494], ["O", 0.0079, 0.0371, 0.7939], ["Ta", 0.0193, 0.8646, 0.7885], ["Ta", 0.2097, 0.2657, 0.8759], ["O", 0.3303, 0.2711, 0.9116], ["O", 0.7874, 0.6373, 0.6505], ["La", 0.1109, 0.1523, 0.7473], ["La", 0.4186, 0.3488, 0.8104], ["Ta", 0.7644, 0.5839, 0.8092], ["O", 0.7191, 0.8799, 0.6487], ["O", 0.6271, 0.7877, 0.9625], ["O", 0.3108, 0.1758, 0.6486], ["O", 0.7683, 0.0799, 0.9612], ["O", 0.1591, 0.6303, 0.9122], ["O", 0.2001, 0.3184, 0.7907], ["Ta", 0.2994, 0.9936, 0.8451], ["Ta", 0.6349, 0.9481, 0.9344], ["Ta", 0.5139, 0.3445, 0.9326], ["O", 0.3028, 0.3462, 0.6982], ["O", 0.9004, 0.6858, 0.8437], ["O", 0.1514, 0.3296, 0.6503], ["Ta", 0.6571, 0.1862, 0.6762], ["La", 0.5949, 0.8464, 0.7264], ["O", 0.8232, 0.6953, 0.9616], ["O", 0.7007, 0.8454, 0.9132], ["O", 0.531, 0.5089, 0.9576], ["O", 0.4931, 0.9928, 0.7694], ["O", 0.6043, 0.521, 0.787], ["O", 0.4569, 0.159, 0.8296], ["O", 0.8309, 0.0227, 0.7524], ["O", 0.6127, 0.5209, 0.9085], ["O", 0.3448, 0.2045, 0.9604], ["Ta", 0.2078, 0.6038, 0.7362], ["O", 0.0432, 0.0189, 0.9623], ["O", 0.7583, 0.2423, 0.855], ["O", 0.5469, 0.1924, 0.7058], ["O", 0.21, 0.4241, 0.8999], ["O", 0.1928, 0.8537, 0.6573], ["O", 0.0612, 0.4525, 0.7539], ["Ta", 0.1906, 0.1919, 0.6733], ["O", 0.7433, 0.5414, 0.7134], ["O", 0.637, 0.2582, 0.759], ["O", 0.6407, 0.5102, 0.845], ["O", 0.9313, 0.3226, 0.911], ["O", 0.3261, 0.4042, 0.8502], ["O", 0.2998, 0.6422, 0.9602], ["O", 0.9276, 0.6692, 0.7795], ["Ta", 0.0937, 0.4467, 0.929], ["O", 0.4281, 0.6699, 0.8231], ["O", 0.0088, 0.039, 0.6511], ["O", 0.6815, 0.3261, 0.6505], ["Ta", 0.1637, 0.1733, 0.9408], ["O", 0.0848, 0.9263, 0.752], ["O", 0.1612, 0.4811, 0.6983], ["O", 0.8488, 0.3282, 0.6985], ["O", 0.1229, 0.6963, 0.7198], ["O", 0.5807, 0.657, 0.6923], ["Ta", 0.7513, 0.2728, 0.8926], ["O", 0.676, 0.0876, 0.9068], ["O", 0.2386, 0.1202, 0.8601], ["O", 0.1716, 0.053, 0.7008], ["O", 0.7034, 0.044, 0.6954], ["O", 0.8179, 0.7995, 0.8003], ["O", 0.195, 0.8407, 0.9593], ["O", 0.4607, 0.4789, 0.6506], ["Ta", 0.066, 0.3139, 0.8168], ["O", 0.4495, 0.8229, 0.9116], ["O", 0.0077, 0.4756, 0.9615], ["O", 0.1608, 0.9092, 0.8159], ["La", 0.2863, 0.6639, 0.8612], ["O", 0.318, 0.7118, 0.7689], ["O", 0.1464, 0.3234, 0.9579], ["Ta", 0.6978, 0.6908, 0.9346], ["Ta", 0.4597, 0.1119, 0.7444], ["O", 0.3835, 0.6369, 0.7192], ["O", 0.9703, 0.7822, 0.695], ["Ta", 0.4624, 0.8121, 0.7983], ["O", 0.4751, 0.9395, 0.9595], ["O", 0.0094, 0.1813, 0.6952], ["O", 0.8463, 0.1837, 0.6511], ["O", 0.339, 0.9508, 0.7187], ["O", 0.8101, 0.8748, 0.703], ["O", 0.6554, 0.9662, 0.8147], ["O", 0.1103, 0.4872, 0.8303], ["La", 0.8415, 0.4565, 0.7463], ["Ta", 0.8399, 0.0132, 0.6752], ["O", 0.3787, 0.8784, 0.8263], ["Ta", 0.3867, 0.5398, 0.6802], ["Ta", 0.7845, 0.5984, 0.8757], ["O", 0.8896, 0.1937, 0.7997], ["O", 0.6127, 0.8091, 0.7743]]}, "definitions": "The barrier for holes is the channel's valence edge less the insulator's, and that for electrons is the insulator's conduction edge less the channel's. By our own rule, the glass's valence edge passes over one filled level for every 20 anions, which in oxides usually puts it 0.2 to 0.7 eV under the highest, and with nitrogen can put it further. Its conduction edge passes over up to as many empty levels that are spread over fewer than ten atoms.", "run_times": ["r²SCAN and HSE06 on the channel's crystal (4 atoms): 11 s on 16 vCPUs (Intel Xeon).", "melt, quench and vibrations of the glass with PET-MAD, 6 runs (99 atoms): 1,501 to 2,446 s each on 4 vCPUs (AMD EPYC).", "r²SCAN relaxation of the glass in the DFT code, 6 runs (99 atoms): 170 to 598 s each on 16 vCPUs (AMD EPYC, Intel Xeon).", "levels of the glass in the DFT code, once with HSE06 and twice with dielectric-dependent PBE0, 6 runs (99 atoms): 294 to 474 s each on 16 vCPUs (AMD EPYC, Intel Xeon).", "melt and quench of the insulator on the channel with PET-MAD, 10 runs (276 atoms): 881 to 4,053 s each on 16 vCPUs (AMD EPYC, Intel Xeon).", "r²SCAN relaxation of the stack in the DFT code, 10 runs (366 atoms): 393 to 1,112 s each on 16 vCPUs (AMD EPYC, Intel Xeon)."]}